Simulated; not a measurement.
{"formula": "B2P2N2Br4Cl6", "space_group": "Cmce", "property": "spin–orbit splittings at the band edges", "method": {"name": "r²SCAN with spin–orbit coupling", "program": "dft", "known_error": "In our tests on 11 semiconductors with no atom heavier than tellurium, r²SCAN's split-off energies were typically 5% under the measured ones (in Carrier and Wei, arXiv:cond-mat/0403409), while its gaps are usually too narrow, and its spin splittings have had only one test against measurement (Sakano et al., arXiv:1205.3005)."}, "notes": ["The bands, and so the gap, were made self-consistent with spin–orbit coupling, with no atom moved.", "The crystal has an inversion, which with time reversal keeps every level twofold, so no band's spins are split.", "Coordinates of k are in the reciprocal axes of the conventional cell.", "The remaining notes are on the crystal's structure and ground state.", "In a crystal of molecules, the gap in r²SCAN+rVV10 was typically 35 to 45% narrower than by G₀W₀ in our tests."], "structure": {"cell": {"a": 13.199, "b": 11.894, "c": 10.058}, "sites": [["B", "8d", 0.0823, 0, 0], ["P", "8f", 0, 0.0018, 0.2618], ["N", "8f", 0, 0.0156, 0.1071], ["Br", "16g", 0.17, 0.1373, 0.9714], ["Cl", "8f", 0, 0.1544, 0.667], ["Cl", "16g", 0.1215, 0.0726, 0.3388]], "relaxed_in": "r²SCAN+rVV10", "starting_structure": "a measured one from the Crystallography Open Database"}, "values": {"r²SCAN_gap_without_the_coupling_eV": 3.57, "r²SCAN_gap_with_the_coupling_eV": 3.51, "valence_top_at": "Γ", "conduction_bottom_at": "near k = (1, 0, 0.33)", "valence_spin_splitting_meV": 0, "valence_spin_splitting_coefficient_α_eV_Å": 0, "conduction_spin_splitting_meV": 0, "conduction_spin_splitting_coefficient_α_eV_Å": 0}, "ground_state": {"method": "r²SCAN+rVV10", "program": "dft", "energy_above_hull_meV_per_atom": 53, "magnetic_order": "none"}, "notes_on_the_results": {"notes": ["Without the coupling, neither edge is a threefold level that lies clear of the other bands, so no split-off energy is given."]}, "run_times": {"this_property": ["r²SCAN single point (32 atoms, 16 k-points): 23 s on 4 vCPUs (Intel Xeon).", "r²SCAN single point (32 atoms, 60 k-points): 10 s on 16 vCPUs (AMD EPYC).", "r²SCAN single point with band energies, 2 runs (32 atoms, 16 k-points): 15 s (bands at 15 k-points) and 27 s (bands at 40 k-points) on 16 vCPUs (Intel Xeon).", "r²SCAN+SOC single point with band energies (32 atoms, 16 k-points, with a search for the band edges over many further k-points): 68 s on 16 vCPUs (Intel Xeon).", "Together these used 34 vCPU-minutes."]}}